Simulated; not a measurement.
{"formula": "Sc2ZrRu2", "space_group": "Cmmm", "property": "Mössbauer parameters", "of": {"nucleus": "99Ru"}, "method": {"name": "r²SCAN", "program": "dft", "known_error": "In our tests its isomer shifts missed 11 measured ones by 0.06 mm/s on average, of a range of 1.9."}, "notes": ["The parameters are for atoms at rest. Velocities are for the γ ray of 89.4 keV. The coupling is eQVzz, for the excited level's tabulated quadrupole moment Q of +231 mb (Stone, IAEA, INDC(NDS)-0833, 2021).", "The isomer shift is against Ru metal, from the density at the nucleus by a straight line that is fitted to the measured shifts of 11 sites. Four of those are complex ions, which we calculated in salts of our own choice. We haven't compared this nucleus's calculated couplings with measured ones."], "structure": {"cell": {"a": 3.204, "b": 19.38, "c": 3.179}, "sites": [["Sc", "4i", 0, 0.1666, 0], ["Zr", "2a", 0, 0, 0], ["Ru", "4j", 0, 0.414, 0.5]], "relaxed_in": "r²SCAN", "starting_structure": "a calculated one from the Alexandria database"}, "values": {"sites": {"Ru": {"isomer_shift_mm_per_s": 0.03, "quadrupole_coupling_mm_per_s": 0.35, "Vzz_1e21_V_per_m2": 4.5, "asymmetry": 0.33, "Vzz_axis": "along b"}}}, "ground_state": {"method": "r²SCAN", "program": "dft", "energy_above_hull_meV_per_atom": 76, "magnetic_order": "none"}, "notes_on_the_results": {"notes": ["By Löwdin's projections, Ru's d orbitals hold 7.50 electrons, and dxy + dx²−y² − (dxz + dyz)/2 − dz² is −0.09, with z along the axis of Vzz. These counts move charge from anions to cations, so they compare only between sites with like neighbours, and to about 0.03 electron. A positive imbalance makes Vzz more positive, but uneven p orbitals, which aren't counted, often outweigh it."]}, "run_times": {"this_property": ["r²SCAN single point with electric field gradients (5 atoms, 3,888 k-points): 16 s on 16 vCPUs (AMD EPYC).", "r²SCAN single point with electric field gradients (5 atoms, 1,920 k-points): 31 s on 4 vCPUs (Intel Xeon).", "r²SCAN single point (5 atoms, 900 k-points): 28 s on 4 vCPUs (Intel Xeon).", "Together these used 8.2 vCPU-minutes."]}}